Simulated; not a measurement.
{"formula": "Pu3Cl3F5", "space_group": "P-62m", "property": "plasma frequency and Fermi velocity", "method": {"name": "r²SCAN+U (U = 1 eV on Pu)", "program": "The DFT code and BoltzTraP2 26.3.1", "known_error": "In our tests on 28 metals, its plasma frequencies missed the measured ones by 13% in the median and were mostly too high, most of all in the magnets Fe and FeSn, at 1.7 and 2.6 times the measured."}, "notes": ["BoltzTraP2 interpolated the bands from 189 irreducible k-points. The sums over the Fermi surface are at 300 K, without spin–orbit coupling. The plasma frequency is Drude's, unscreened. All electrons are taken to have one mean free path λ, which isn't calculated. Correlations that make electrons heavier are left out.", "In reality an actinide's 5f bands are much changed by spin–orbit coupling and by correlation, which are left out, so these figures are only a rough guide wherever those bands reach the Fermi level.", "These figures depend on the U, and this method can leave a real Mott insulator metallic.", "These are the figures of the magnetic order that is given, and can change much with that order.", "The remaining notes are on the crystal's structure and ground state.", "The ground state's moments on plutonium are the spins alone, without the orbital moments that spin–orbit coupling brings. The real moments on plutonium, and their order, may be quite different, and in many such metals they vanish.", "r²SCAN+U can choose the wrong magnetic order, or give one to a crystal that really has none."], "caution": "Some of these results are doubtful; see the notes after them.", "values": {"plasma_frequency_eV": 0.71, "rms_fermi_velocity_1e5_m_per_s": 0.69, "resistivity_times_mean_free_path_1e-16_ohm_m2": 73.2, "lowest_plasma_frequency_eV": 0.15, "highest_plasma_frequency_eV": 1.21, "resistivity_times_mean_free_path_along_best_axis_1e-16_ohm_m2": 25.7, "resistivity_times_mean_free_path_along_worst_axis_1e-16_ohm_m2": 996, "spin_polarisation_of_current_percent": 100}, "structure": {"cell": {"a": 7.364, "c": 5.516}, "sites": [["Pu", "3f", 0.3549, 0, 0], ["Cl", "3g", 0.3236, 0, 0.5], ["F", "2c", "1/3", "2/3", 0], ["F", "3f", 0.7142, 0, 0]], "relaxed_in": "r²SCAN+U (U = 1 eV on Pu)", "starting_structure": "a calculated one from the Alexandria database"}, "ground_state": {"method": "r²SCAN+U", "program": "dft", "energy_above_hull_meV_per_atom": 98, "magnetic_order": "ferromagnetic", "kind_of_order_is_decided_in_this_method": false}, "notes_on_the_results": {"notes": ["The plasma frequency is 0.15 eV in the ab plane and 1.21 along c, with a root mean square of 0.71.", "The resistivity times λ is 996 × 10⁻¹⁶ Ω m² in the ab plane and 25.7 along c, with a harmonic mean of 73.2.", "The mean plasma frequency is 0.71 eV for the majority spin and 0.00 eV for the minority spin, which add in squares. In these sums the two spins have 0.96 and 0.00 states per eV and atom. With one relaxation time, the current's spin polarisation is 100%, in favour of the majority spin.", "A plasma frequency under 0.2 eV may be mostly the k-mesh's noise.", "Its free electrons move almost only along one direction. Such a metal often opens a gap by a Peierls distortion, which needs a larger cell or less symmetry than the relaxation allows.", "The remaining notes are on the crystal's structure and ground state.", "The lowest calculated mixture of competing phases rests on the fitted energy of Pu, with which that metal's compounds can be off by 1 eV for each of its atoms. Alloys and other metal-rich compounds of Pu are left out in r²SCAN+U, and one of them might lower the mixture.", "The magnetic order is undecided, since the lowest states are too close to rank with confidence.", "The crystal comes out as a metal with its U, which suits insulators: a U favours moments, and an order of charges or orbitals that would open a gap can be missed."]}, "run_times": {"this_property": ["r²SCAN+U single point with band energies, 5 runs (11 atoms, 432 k-points, spin-polarised): from 1.7 min (bands at 40 k-points) to 5.7 min (bands at 320 k-points) on 16 vCPUs (Intel Xeon), summing to 15 min.", "BoltzTraP2, band interpolation and Boltzmann transport, 3 runs (11 atoms, 3 bands): from 3 s (40 irreducible k-points) to 3 s (189 irreducible k-points) on 4 vCPUs, summing to 9 s.", "Together these used 4.0 vCPU-hours."]}}